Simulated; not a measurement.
{"formula": "La2CuSn", "space_group": "P2_1/m", "property": "magnetic ordering temperature, exchange couplings and magnons", "method": {"name": "r²SCAN linear response, with a classical Monte Carlo", "program": "The DFT code and UppASD 6.0.2"}, "notes": ["The spins are turned slightly, with all the electrons free to relax, and the energy is mapped on E = −Σ J e·e over pairs of unit vectors, so a positive J favours parallel spins.", "The Curie–Weiss temperature is much rougher than an ordering temperature, and can have the wrong sign where couplings compete.", "A coupling's neighbours are the number of such pairs that an atom of its first site has, on average.", "An element's sites are numbered as they come in the structure.", "The values leave out spin–orbit coupling.", "The remaining notes are on the crystal's structure and ground state.", "r²SCAN can give a metal moments that are too large, or that the real one lacks, and can choose the wrong order."], "caution": "Some of these results are doubtful; see the notes after them.", "structure": {"cell": {"a": 6.502, "b": 4.452, "c": 8.574, "beta": 109.82}, "sites": [["La", "2e", 0.2077, 0.25, 0.4028], ["La", "2e", 0.2128, 0.25, 0.9483], ["Cu", "2e", 0.6165, 0.25, 0.7788], ["Sn", "2e", 0.6554, 0.25, 0.2926]], "relaxed_in": "r²SCAN", "starting_structure": "a calculated one from the Alexandria database"}, "values": {"curie_temperature_K": 115, "mean_field_temperature_K": 224, "curie_weiss_temperature_K": 219, "model_keeps_the_order": true, "magnon_bandwidth_meV": 377, "mean_spins_with_what_they_induce_μB": {"La1": 0.39, "La2": 0.57}, "chief_couplings": [{"pair": "La2–La2", "distance_Å": 3.88, "neighbours": 2, "J_meV": 18.1}, {"pair": "La2–La2", "distance_Å": 4.18, "neighbours": 2, "J_meV": 3.9}, {"pair": "La2–La2", "distance_Å": 4.45, "neighbours": 2, "J_meV": 6.2}, {"pair": "La1–La2", "distance_Å": 3.91, "neighbours": 1, "J_meV": 6.9}, {"pair": "La1–La2", "distance_Å": 3.99, "neighbours": 2, "J_meV": 8.7}, {"pair": "La1–La1", "distance_Å": 4.25, "neighbours": 2, "J_meV": 3.8}]}, "ground_state": {"method": "r²SCAN", "program": "dft", "energy_above_hull_meV_per_atom": 86, "magnetic_order": "ferromagnetic", "kind_of_order_is_decided_in_this_method": false}, "notes_on_the_results": {"notes": ["No d or f shell in it has a moment of over 0.25 μB, so the model takes the atoms with the largest moments for its spins. Such moments needn't act as rigid spins, so its temperatures may be far off.", "In this calculation it is a metal.", "All of one atom's couplings add up to: La1 +38.5, La2 +67.4 meV. The model fades them out between 12 and 24 Å, and each sum is of the faded ones, though the chief couplings are given whole.", "This order isn't quite stable in the model, but cooling it in UppASD finds nothing that is lower by a thousandth of its energy.", "In one direction its order has next to no stiffness, since its layers or chains are hardly coupled or since couplings cancel, and a lone layer or chain of such spins never quite orders. So the Monte Carlo's figure is only an estimate: the temperature at which the order spreads across the finite sample that was simulated, or across one of its layers. Whether and where the real crystal orders would depend on its anisotropy and on quantum fluctuations, which are left out.", "The magnons are from linear spin-wave theory without anisotropy, and some spins twist almost freely, at least in one direction, so no stiffness is given for the long waves. The higher magnons would be broadened by the electrons' spin flips. The model holds these small moments at a fixed size, so its magnons may be far off.", "The response is on a k-mesh of 384 points, with a smearing of 0.1 eV.", "Moments this small change their size as they turn, which the model leaves out, so the temperatures may be wrong by a factor of two or more.", "A metal's distant couplings converge slowly. In our test on 142 metals of up to 16 atoms, by the force theorem, a k-mesh 1.5 times as fine, with the couplings faded out by 36 Å, changed the mean-field temperature by a median 1%. It changed those stiffnesses and magnon speeds that we would give as values by a median 3%, and one in ten by over 14%, and it reversed the order's stability against small turns in 9 of the metals.", "The remaining notes are on the crystal's structure and ground state.", "The magnetic order is undecided, since the lowest states are too close to rank with confidence."]}, "run_times": {"this_property": ["r²SCAN single point (8 atoms, 72 k-points, spin-polarised, light settings): 23 s on 4 vCPUs (Intel Xeon).", "r²SCAN single point with exchange couplings (8 atoms, 384 k-points, spin-polarised): 21 min on 16 vCPUs (Intel Xeon).", "UppASD, classical Heisenberg Monte Carlo temperature scan with the model's ground state and spin waves (4 spins and 1,972 couplings per cell, supercells of some thousands of spins): 8.6 min on 2 vCPUs (AMD EPYC).", "Together these used 6.0 vCPU-hours."]}}